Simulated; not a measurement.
{"fragment": "AlHCl", "formula": "AlHCl", "face": "Rh(111)", "about": "Part of a network of reactions for the thermal atomic layer deposition of Rh on itself. The slab was cut from the crystal at rev-vdW-DF2's lattice (a = 3.811 Å), and is 6.6 Å thick, with its lowest 50% of atoms held. In rev-vdW-DF2's tests of this slab with Cl, CO and an adatom, a finer k-mesh than the energies' moved an energy of adsorption by up to 0.01 eV (0.6%), a wider cell (where the site was the same) by 0.04 eV (2.1%), and more held layers by 0.06 eV (3.0%), where the percentages are of those energies' mean size. The clean slab has no moment in rev-vdW-DF2, but r²SCAN+rVV10 has a magnetic state that is 3 meV an atom lower, which isn't used.", "method": "Plane-wave PAW DFT. rev-vdW-DF2 made the structures and vibrations, from starts that learned potentials proposed, and r²SCAN+rVV10, optB88-vdW and RPBE are single points on those structures. optB88-vdW is close kin to rev-vdW-DF2, so their agreement shows little, and RPBE has no dispersion, so it binds large fragments too weakly. A star marks what is adsorbed. Each fragment is alone in its cell on a clean face, where a film that grows is crowded and rough. Energies are electronic, with no zero-point energy unless they say so. The slab is Rh64, with its lowest 32 atoms held, in a cell of 1.01 nm² by 22.5 Å, with a dipole correction. Its k-mesh is 2×2 shifted for structures and 3×3 shifted for energies, which are extrapolated from a Gaussian smearing of 0.2 eV. Each energy had a search for lower electronic states. rev-vdW-DF2's also tested for a magnet, and the other methods have spin only where it found one. Free molecules and solids were relaxed in rev-vdW-DF2 too, in cells and meshes of their own, and each method has one cutoff for them and the slab. Atoms count as bonded within 1.22 times the sum of their covalent radii plus 0.1 Å, and hollows of different stacking aren't told apart. Wavenumbers are with the slab held still, so by the reduced mass the stretch of a bond to one of its atoms is too low, by up to about half where that atom is much the lighter.", "search": "The learned potential PET-MAD relaxed 40 starts, which were made by docking it at random sites. It then tried 16 changes to the lowest. Another learned potential relaxed 96 more starts. DFT relaxed 6 of the proposed structures. Its state came from none of those searches' starts, but from a second search or a saddle's descent.", "known_errors": ["Against 9 binding energies of H, O and small molecules on Ru, Rh and Ir, derived from measurements, the mean absolute error was 0.33 eV (29% of the mean size) in rev-vdW-DF2, 0.49 (43%) in r²SCAN+rVV10, 0.33 (29%) in optB88-vdW and 0.29 (25%) in RPBE. In rev-vdW-DF2, all of them were too strong. RPBE's error is mostly that of NH₃ and two alkanes, which it binds too weakly or not at all. In rev-vdW-DF2, 7 differences between them of over 0.2 eV (0.61 on average) were 25% off, and 100% had the right sign. So rev-vdW-DF2 missed our pass mark (0.2 eV and 25%, with differences under 50% off and 85% right in sign). Trends between faces are barely tested. No measured case had a halogen, a precursor or a large ligand, or was on Mo or a compound.", "In all 26 whole reactions that were checked against tabulated enthalpies (of metal halides, carbonyls and RuO₄), all four methods put the way from the gaseous precursor to the film too far uphill, by a mean 1.6 to 1.9 eV a molecule (47% to 57% of the mean size). Their spread doesn't show this error, and how it's shared among the steps is unknown.", "A random 75 early fragments were searched again, about three times as hard and from another seed. In rev-vdW-DF2 that found a state over 0.1 eV lower (3% of a mean formation energy) in 6 of them, by at most 0.8 eV. The larger ones among them had had about 50 to 65 starts on PET-MAD, where later ones have 112."], "first_starts_that_became_something_else_on_PET-MAD": {"AlCl* + H*": 32, "AlH* + Cl*": 1}, "formation_energy_eV": {"reaction": "Al(solid) + HCl(g) → AlHCl*", "rev-vdW-DF2": -3.38, "r²SCAN+rVV10": -3.68, "optB88-vdW": -3.49, "RPBE": -2.85, "range": "0.83 eV, 25% of their mean size (0.30 eV without RPBE)", "signs": "agree"}, "in_rev-vdW-DF2": {"bonded": "Al to 3 Rh; H to 1 Rh", "bonds_to_the_slab_Å": {"Al1–Rh(s)": [2.43, 2.46, 2.47], "H3–Rh(s)": [1.61]}, "own_bonds_Å": {"Al1–Cl2": 2.1}, "bader_charge_e": 1.03, "bader_charges_e": {"Al1": 2.01, "Cl2": -0.79, "H3": -0.19}, "work_function_eV": {"clean": 5.43, "with_it": 5.71}, "d_band_centre_of_the_bonded_atoms_when_clean_eV": -1.77, "largest_move_of_a_slab_atom_Å": 0.13, "wavenumbers_cm-1": "47 52 148 181 200 279 447 573 1865", "poses_and_their_eV_above_it_on_the_structures_mesh": [["Al to 3 Rh; H to 1 Rh", 0.0], ["Al to 3 Rh; H to 1 Rh", 0.04], ["Al to 3 Rh; Cl to 1 Rh", 0.83]], "structure_Å": "Al1 0.00 0.00 1.91; Cl2 0.13 0.07 4.00; H3 -1.82 -0.98 1.67; Rh(s) -1.43 -0.81 0.12; Rh(s) -0.03 1.61 0.03; Rh(s) 1.37 -0.81 0.03"}, "doubts": ["Some of these results are doubtful; see the notes after them."], "notes_on_the_results": {"doubts": ["It is 0.83 eV higher in rev-vdW-DF2 in the lowest pose found with no bond past the usual limit.", "In DFT 2 of its 6 starts didn't stay whole, and the lowest of those became AlH* + Cl*, so this minimum may be a high and short-lived one, whose energy is no guide to how strongly the face binds it."]}, "run_times": ["a search for a fragment's poses with the learned potential PET-MAD (67 atoms): 127 s on 16 vCPUs (AMD EPYC).", "relaxations with a learned potential, and not DFT (67 atoms): 12 s on one shared H100.", "rev-vdW-DF2 relaxation of a slab, 7 runs (64 to 67 atoms): 27 to 128 s each on 16 vCPUs (AMD EPYC, Intel Xeon).", "rev-vdW-DF2 single point on a slab, with a search for lower electronic states, 3 runs (64 to 67 atoms): 21 to 385 s each on 16 vCPUs (AMD EPYC, Intel Xeon).", "r²SCAN+rVV10 single point on a slab, with a search for lower electronic states, 2 runs (64 to 67 atoms): 103 to 140 s each on 16 vCPUs (AMD EPYC).", "optB88-vdW single point on a slab, with a search for lower electronic states, 2 runs (64 to 67 atoms): 43 to 47 s each on 16 vCPUs (AMD EPYC).", "RPBE single point on a slab, with a search for lower electronic states, 2 runs (64 to 67 atoms): 26 to 36 s each on 16 vCPUs (AMD EPYC).", "rev-vdW-DF2 force constants of an adsorbate by finite differences in the DFT code (67 atoms): 284 s on 16 vCPUs (AMD EPYC)."]}